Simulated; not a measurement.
{"formula": "Ag5GeO4", "space_group": "P2_1/c", "property": "orbital make-up of the electronic states", "method": {"name": "r²SCAN, with Löwdin's projections of the states", "program": "our DFT code", "known_error": "In our tests on 61 crystals, our DFT code and VASP agreed within 0.05 eV on a centre and 1 point on a share nine times in ten, but another choice of orbitals often changes a share by 10 to 60% of itself, and typically moves a centre by 0.1 eV, or by 0.3 for an early metal's d and 0.7 for a metal's p."}, "notes": ["Our DFT code projects the states on free atoms' orbitals, made orthogonal by Löwdin's method, and our own script averages over energy, so counts and shares are approximate.", "A shell's centre is the mean energy of the middle 80% of its filled states, over all its element's atoms, and its marks are the means around their 10% and 90% points. Its count includes its share of the bonds, so a formally empty shell has one too.", "What a shell has below the lowest energy that is counted, as in the 2s bands of N, O and F, is left out, so its count can be short.", "Energies are from the valence-band top, and states are counted down to −12 eV, or −17 for Ge 4s. A shell may have gaps between its marks, so its centre is a mean and needn't be a level. Weight in a distant band can pull a mark far out, and the centre too.", "The shares of the highest filled and the lowest empty state are means over any states that are degenerate with them. Those within 0.3 eV can differ, since a flatter band nearby can outweigh that state.", "The remaining notes are on the crystal's structure and ground state.", "r²SCAN puts Cu's and Ag's filled d levels too high, so such a compound's gap is typically 0.8 to 1.5 eV too narrow, and can close."], "caution": "Some of these results are doubtful; see the notes after them.", "values": {"filled_shells": {"Ag 4d": {"electrons_per_atom": 9.8, "centre_eV": -2.78, "lower_mark_eV": -4.4, "upper_mark_eV": -1.2}, "Ge 4s": {"electrons_per_atom": 0.5, "centre_eV": -7.63, "lower_mark_eV": -7.8, "upper_mark_eV": -5.8}, "Ge 4p": {"electrons_per_atom": 1.0, "centre_eV": -4.82, "lower_mark_eV": -5.7, "upper_mark_eV": -1.7}, "O 2p": {"electrons_per_atom": 5.1, "centre_eV": -3.33, "lower_mark_eV": -6.0, "upper_mark_eV": -0.7}}, "shares_within_0.3_eV_of_the_valence_band_top_percent": {"O 2p": 46, "Ag 4d": 45, "the rest": 8}, "shares_within_0.3_eV_of_the_conduction_band_bottom_percent": {"O 2p": 19, "Ag 4d": 15, "Ge 4s": 2, "the rest": 63}, "shares_of_the_highest_filled_state_percent": {"O 2p": 47, "Ag 4d": 44, "the rest": 9}, "shares_of_the_lowest_empty_state_percent": {"O 2p": 22, "Ag 4d": 18, "Ge 4s": 2, "the rest": 58}}, "structure": {"cell": {"a": 6.431, "b": 9.896, "c": 11.027, "beta": 123.98}, "sites": [["Ag", "4e", 0.0716, 0.0843, 0.4106], ["Ag", "4e", 0.2003, 0.6219, 0.4252], ["Ag", "4e", 0.3237, 0.094, 0.8023], ["Ag", "4e", 0.3473, 0.125, 0.0584], ["Ag", "4e", 0.4007, 0.6443, 0.1175], ["Ge", "4e", 0.2468, 0.6133, 0.7587], ["O", "4e", 0.0817, 0.7092, 0.5957], ["O", "4e", 0.1141, 0.6406, 0.861], ["O", "4e", 0.2198, 0.0624, 0.2227], ["O", "4e", 0.4327, 0.1553, 0.6424]], "relaxed_in": "r²SCAN", "starting_structure": "a measured one from the Crystallography Open Database"}, "ground_state": {"method": "r²SCAN", "program": "our DFT code", "energy_above_hull_meV_per_atom": 0, "magnetic_order": "none"}, "notes_on_the_results": {"notes": ["The rest of the states lies in shells that aren't named, such as most elements' outer s, or in no orbital, as between the atoms. At the conduction-band bottom it is so large that the named shells are a poor description. Most metals' empty p shells aren't projected on, so their neighbours' counts and shares take in part of that weight."]}, "run_times": {"this_property": ["Our DFT code, r²SCAN single point with density of states (40 atoms, 36 k-points, 324-point k-mesh for the density of states): 3.1 min on 16 vCPUs (AMD EPYC)."]}}